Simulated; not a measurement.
{"formula": "Zn2MnS3", "space_group": "Cc", "property": "phonon spectrum", "method": {"name": "harmonic phonons by finite displacements in r²SCAN", "program": "The DFT code for the forces and phonopy 4.13 for the dynamical matrices, with our own scripts for the force constants, their interpolation and the sums", "known_error": "In our tests of r²SCAN on magnetic insulators, mostly with a U, the highest optical frequency at Γ, without any longitudinal shift, was typically 1% from the measured one and at worst 35% (17 crystals), and the entropy, which lacks the spins' part, up to 22% too low (4). Those tests had phonopy's usual interpolation, and not this one, which hasn't been tested against measurement. It's least sure for the softest sound waves, which it can make too stiff or too soft, and so for the displacements, above all in layers, chains or molecules."}, "notes": ["The force constants are from frozen waves at 8 distinct wavevectors, on a superlattice that is at least 13 Å across.", "Its magnetic state has less symmetry than its space group, as has any distortion that comes with it, which can split modes, and where it makes two kinds of one named point, the softer is listed.", "The LO–TO splitting is from Born charges and ε∞ found by perturbation theory with PBEsol+U, on the crystal as relaxed in PBEsol+U, with a U of 3.9 eV on Mn, so the longitudinal modes and the highest frequency are less sure than the rest.", "The optical frequencies at Γ are without the shift of the longitudinal modes.", "The sums over the modes are given whether or not the crystal survives to each temperature, and leave out anharmonicity, thermal expansion and the spins' part.", "An instability between the calculated wavevectors could be missed, as could a weak one to a uniform strain.", "The Debye temperature is that of a Debye spectrum with the same mean frequency, and can lie far from the usual one, which rests on the sound waves.", "Wavevectors q are in the reciprocal axes of the conventional cell. After ≡ comes the shortest equivalent one.", "The remaining notes are on the crystal's structure and ground state.", "r²SCAN can choose the wrong magnetic order, or give one to a crystal that really has none."], "caution": "The crystal's structure or ground state is in some doubt; see the notes after the results.", "values": {"has_imaginary_modes": false, "highest_frequency_cm-1": 339, "optical_frequencies_at_gamma_cm-1": [68, 69, 85, 87, 92, 96, 114, 116, 118, 119, 188, 190, 190, 192, 193, 271, 273, 274, 284, 286, 290, 290, 294, 296, 300, 303, 305, 308, 325, 326, 326, 327, 329], "highest_longitudinal_frequency_at_gamma_cm-1": 339, "frequencies_at_zone_boundary_cm-1": {"q = (1, 0, 0) ≡ (0, 1, 0)": [53, 58, 68, 69, 78, 83, 90, 92, 94, 97, 113, 115, 133, 138, 188, 190, 196, 210, 274, 280, 284, 286, 289, 289, 294, 297, 301, 301, 305, 306, 314, 321, 327, 327, 334, 336], "q = (0, 0, 1/2)": [53, 53, 54, 54, 88, 88, 91, 91, 115, 115, 118, 118, 137, 137, 189, 190, 192, 192, 277, 277, 281, 281, 287, 287, 296, 296, 299, 299, 306, 306, 324, 325, 328, 328, 336, 336], "q = (1/2, 1/2, 0)": [59, 67, 72, 82, 85, 86, 90, 95, 105, 107, 110, 115, 137, 146, 184, 185, 187, 190, 277, 282, 286, 290, 290, 293, 294, 296, 299, 299, 305, 308, 323, 324, 325, 328, 332, 336], "q = (1/2, 1/2, 1/2)": [68, 68, 72, 75, 77, 83, 88, 91, 92, 92, 102, 106, 150, 154, 176, 179, 195, 211, 281, 285, 286, 288, 289, 290, 293, 296, 298, 301, 306, 306, 314, 322, 324, 328, 331, 333], "q = (1, 0, 1/2) ≡ (0, 1, 1/2)": [76, 76, 81, 81, 86, 86, 89, 89, 98, 98, 108, 108, 162, 162, 169, 169, 187, 187, 284, 284, 290, 290, 291, 291, 295, 295, 300, 300, 305, 305, 318, 319, 330, 330, 332, 332]}, "dispersion_cm-1": {"(ζ, 0, 0)": {"ζ = 0": [0, 0, 0, 68, 69, 85, 87, 92, 96, 114, 115, 118, 119, 188, 190, 191, 192, 193, 273, 274, 284, 286, 290, 290, 294, 296, 300, 302, 305, 308, 324, 326, 326, 327, 329, 336], "ζ = 1/2*": [52, 55, 78, 79, 85, 89, 91, 93, 95, 107, 116, 117, 137, 166, 167, 185, 190, 192, 278, 282, 286, 288, 292, 294, 296, 297, 298, 299, 303, 304, 322, 322, 328, 330, 331, 335], "ζ = 1": [53, 58, 68, 69, 78, 83, 90, 92, 94, 97, 113, 115, 133, 138, 188, 190, 196, 210, 274, 280, 284, 286, 289, 289, 294, 297, 301, 301, 305, 306, 314, 321, 327, 327, 334, 336]}, "(0, ζ, 0)": {"ζ = 0": [0, 0, 0, 68, 69, 85, 87, 92, 96, 114, 116, 118, 119, 188, 191, 191, 192, 193, 271, 273, 283, 286, 289, 290, 294, 295, 300, 303, 305, 308, 324, 325, 326, 326, 329, 339], "ζ = 1/2*": [31, 48, 72, 73, 78, 79, 90, 91, 94, 103, 105, 107, 115, 173, 188, 191, 196, 204, 272, 277, 283, 286, 288, 291, 294, 298, 301, 303, 304, 307, 320, 322, 326, 327, 330, 337], "ζ = 1": [53, 58, 68, 69, 78, 83, 90, 92, 94, 97, 113, 115, 133, 138, 188, 190, 196, 210, 274, 280, 284, 286, 289, 289, 294, 297, 301, 301, 305, 306, 314, 321, 327, 327, 334, 336]}, "(0, 0, ζ)": {"ζ = 0": [0, 0, 0, 68, 69, 85, 87, 92, 96, 114, 115, 118, 119, 188, 191, 191, 192, 193, 272, 274, 284, 286, 290, 290, 294, 296, 300, 300, 305, 307, 324, 326, 326, 327, 329, 339], "ζ = 1/4*": [30, 31, 65, 66, 75, 87, 89, 92, 93, 115, 115, 118, 119, 177, 190, 190, 191, 192, 274, 276, 282, 285, 288, 289, 295, 296, 299, 301, 305, 306, 324, 325, 327, 329, 331, 338], "ζ = 1/2": [53, 53, 54, 54, 88, 88, 91, 91, 115, 115, 118, 118, 137, 137, 189, 190, 192, 192, 277, 277, 281, 281, 287, 287, 296, 296, 299, 299, 306, 306, 324, 325, 328, 328, 336, 336]}}, "density_of_states": {"bin_width_cm-1": 20, "percent_of_modes": [0, 1, 2, 9, 15, 8, 1, 2, 3, 9, 1, 0, 0, 2, 23, 10, 15]}, "mean_frequency_cm-1": 210, "mean_frequency_by_element_cm-1": {"Zn": 147, "Mn": 168, "S": 266}, "debye_temperature_of_the_mean_frequency_K": 402, "widest_gap_cm-1": 60, "branch_groups": [{"branches": 18, "range_cm-1": [0, 211], "kinetic_energy_percent": {"Zn": 56, "Mn": 25, "S": 19}}, {"branches": 18, "range_cm-1": [271, 339], "kinetic_energy_percent": {"S": 81, "Zn": 11}}], "zero_point_energy_meV_per_atom": 39.0, "vibrational_free_energy_meV_per_atom": {"50 K": 39, "100 K": 35, "200 K": 19, "298 K": -7, "600 K": -129, "1000 K": -349}, "vibrational_entropy_J_per_K_mol_atoms": {"50 K": 3.1, "100 K": 9.5, "200 K": 21.2, "298 K": 29.8, "600 K": 46.3, "1000 K": 58.8}, "isochoric_heat_capacity_J_per_K_mol_atoms": {"50 K": 6.0, "100 K": 12.9, "200 K": 20.2, "298 K": 22.6, "600 K": 24.3, "1000 K": 24.7}, "isochoric_specific_heat_at_298_K_J_per_g_K": 0.48, "mean_on_site_force_constant_N_per_m": {"Zn": 107, "Mn": 118, "S": 147}, "rms_displacement_along_one_axis_at_298_K_Å": {"Zn": 0.108, "Mn": 0.109, "S": 0.097}, "rms_displacement_along_one_axis_at_0_K_Å": {"Zn": 0.048, "Mn": 0.05, "S": 0.051}, "rms_displacement_by_axis_at_298_K_Å": {"Zn": {"a": 0.108, "b": 0.107, "c": 0.107}, "Mn": {"a": 0.108, "b": 0.107, "c": 0.112}, "S": {"a": 0.097, "b": 0.096, "c": 0.097}}}, "structure": {"cell": {"a": 6.68, "b": 11.579, "c": 6.645, "beta": 109.29}, "sites": [["Zn", "4a", 0.0001, 0.0836, -0.0002], ["Zn", "4a", 0, 0.2475, 0.5], ["Mn", "4a", 0.501, 0.083, 0.4997], ["S", "4a", 0.1185, 0.0822, 0.3723], ["S", "4a", 0.1286, 0.2463, 0.8732], ["S", "4a", 0.1298, 0.412, 0.3804]], "relaxed_in": "r²SCAN", "starting_structure": "a calculated one from the Alexandria database"}, "ground_state": {"method": "r²SCAN", "program": "dft", "energy_above_hull_meV_per_atom": 13, "magnetic_order": "antiferromagnetic"}, "notes_on_the_results": {"notes": ["For the interpolation, each force constant, apart from the dipoles' part, which is summed by Ewald's method, is shared among its pair's periodic images, with weights that fall as the seventh power of their distance, and the shares are then adjusted to meet Born and Huang's conditions of rotational invariance and zero stress. That leaves the modes at the superlattice's own wavevectors as they were calculated.", "The zone's boundary is listed only where a wave doubles the cell. The softest mode there has 59% of its kinetic energy on Zn, 29% on S and 11% on Mn. Zn moves furthest.", "The forces are those of its calculated antiferromagnetic order at 0 K.", "The dispersion's lines are in the reciprocal axes of the conventional cell, and run from Γ up to the wave that doubles the primitive cell. A point with * is interpolated, which is least sure for the lowest branches, and can make a real mode imaginary, or an imaginary one real. At ζ = 0 the longitudinal modes have their shift for that direction. The moments make some equivalent directions unlike. Each line is only one of those, and its indices don't say which.", "The remaining notes are on the crystal's structure and ground state.", "Without a U, the gap in r²SCAN of a compound with moments on an open d shell can be several times too narrow."]}, "run_times": {"this_property": ["r²SCAN single point, 325 runs (spin-polarised): from 14 s (24 atoms, 32 k-points) to 80 s (48 atoms, 16 k-points) on 16 vCPUs (AMD EPYC), summing to 3.7 h.", "PBEsol+U single point, 2 runs (24 atoms, spin-polarised): 16 s (24 k-points) and 29 s (96 k-points) on 16 vCPUs (AMD EPYC).", "PBEsol+U relaxation (24 atoms, 24 k-points, spin-polarised, 4 steps): 19 s on 16 vCPUs (AMD EPYC).", "PBEsol+U single point with band energies, 2 runs (24 atoms, 96 k-points, spin-polarised): 32 s (bands at 7 k-points) and 80 s (bands at 103 k-points) on 16 vCPUs (AMD EPYC).", "PBEsol+U DFPT permittivity and Born charges with their ground state (24 atoms, 32 k-points, further k-points of its own for the field's response, spin-polarised): 1.9 min on 16 vCPUs (AMD EPYC).", "phonopy, phonon spectrum and thermal properties from given force constants (12 atoms): 6 s on 4 vCPUs (AMD EPYC).", "phonopy, phonon spectrum and thermal properties from given force constants (12 atoms): 34 s on 1 vCPU (Intel Xeon).", "phonopy, phonon density of states from given force constants (12 atoms): 14 s on 1 vCPU (Intel Xeon).", "phonopy, phonon dispersion from given force constants (12 atoms): 1 s on 1 vCPU (Intel Xeon).", "Together these used 61 vCPU-hours."]}}